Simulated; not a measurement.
{"formula": "IrSbAs", "space_group": "P2_1/c", "property": "point defect", "of": {"defect": "Si on As's site"}, "method": {"name": "HSE06 supercell at one k-point, with the atoms held where r²SCAN left them after a search in PBEsol, and corrected for its size", "program": "VASP 6.6.1, with our DFT code for the band gap and the permittivities, and pydefect 0.10.1 for the correction"}, "notes": ["Charges from +1 to −1 were calculated, in a supercell of 48 atoms whose images lie 9.5 Å apart. There, at one mean-value k-point, away from Γ, VASP relaxed eight defect structures with PBEsol, and then, with r²SCAN, the best at each charge that the defect held. A relaxation stops, often at its first step in the second functional, once it is predicted to gain under 4 meV more in the first or 8 meV in the second, and that gain is counted. One that runs out of steps may have up to 50 meV left. The size correction (after Kumagai and Oba) uses a static permittivity of 26 to 28 by axis.", "This method can miss carriers that trap themselves on low-spin Co in its oxides, so it may miss one on Ir here, and a shallow level may in truth be deep.", "Only the nearest neighbours are listed, so longer bonds may be left out.", "A shallow level's depth isn't the hybrid's own, since the model takes its mass and permittivity from the study in r²SCAN."], "caution": "Some of these results are doubtful; see the notes after them.", "values": {"host_band_gap_eV": 1.27, "stable_charges": [0, -1], "transition_levels": [{"charges": "0/-1", "above_valence_band_eV": 0.0, "below_conduction_band_eV": 1.27, "kind": "shallow acceptor"}]}, "structure": {"cell": {"a": 6.383, "b": 6.344, "c": 6.442, "beta": 113.64}, "sites": [["Ir", "4e", 0.2153, 0.008, 0.204], ["Sb", "4e", 0.3459, 0.6276, 0.1301], ["As", "4e", 0.1524, 0.136, 0.8226]], "relaxed_in": "r²SCAN", "starting_structure": "a calculated one from the Alexandria database"}, "ground_state": {"method": "r²SCAN", "program": "our DFT code", "energy_above_hull_meV_per_atom": 0, "magnetic_order": "none"}, "notes_on_the_results": {"notes": ["VASP then ran HSE06 on two of the defect's structures and on the perfect cell, with the atoms held. Those are the states that were stable in r²SCAN or might become so, and the hybrid hasn't tested any other charge. The valence-band top is the perfect cell's highest level, moved by r²SCAN's step from its k-point to the true top, and the gap of 1.3 eV is HSE06's by our DFT code. These values leave out spin–orbit coupling, which narrows the ground state's gap by 0.05 eV.", "As the Fermi level rises through the gap, the defect's charge goes from 0 to −1. (0/−1) is shallow: no deeper state of its hole was found, and a hydrogen-like model with a calculated band mass of 0.38 free-electron masses binds it by under 0.01 eV. No positive state was found to be stable in the gap.", "Counting from the valence-band top, the study from r²SCAN's energies, in the same gap, has (0/−1) shallow, under 0.01 eV from the valence-band top by a hydrogen-like model.", "At a charge of −1, it has 3 Ir at 2.41 to 2.44 Å and 1 Sb at 2.64 Å, where As had 3 Ir at 2.46 Å and 1 Sb at 2.66 Å.", "In HSE06 some of the charge is in a band at a charge of 0, so that state is left out.", "These further numbers aren't settled. A state at a charge of 0 isn't counted, since some of the charge is in a band. If it is counted, then by HSE06's own states, at 0 and −1, (0/−1) lies 0.14 eV above the valence-band top. The energy of so spread a hole depends on the cell. At its one k-point, the perfect crystal's highest filled level lies 0.18 eV below the valence-band top, and the hole gains up to 0.14 eV by exchange with itself.", "The remaining notes are on the crystal's structure and ground state.", "Without spin–orbit coupling, a narrow gap in r²SCAN of a compound of Sb, Te, Hg or Tl can be too wide as well as too narrow."], "on_the_method": {"known_error": "Only two deep acceptors' levels were checked, which were 0.06 and 0.13 eV deeper than measured."}}, "run_times": {"this_property": ["Our DFT code, r²SCAN single point (12 atoms, 40 k-points): 13 s on 4 vCPUs (AMD EPYC).", "Our DFT code, HSE06 single point with band energies (12 atoms, 72 k-points, bands at 5 k-points): 4.0 min on 16 vCPUs (AMD EPYC).", "Our DFT code, r²SCAN single point with band energies (12 atoms, 80 k-points, bands at 4 k-points): 13 s on 4 vCPUs (AMD EPYC).", "Our DFT code, r²SCAN DFPT Γ-point phonons, permittivity and Born charges with their ground state (12 atoms, 96 k-points, 490-point k-mesh for the density and further k-points of its own for the field's response): 3.8 min on 16 vCPUs (AMD EPYC).", "pydefect, finite-size charge corrections, 8 runs: 2 to 3 s each on 4 vCPUs, summing to 18 s.", "Its runs, timed or not, include those on the perfect crystal, and the semilocal search for the defect's structures."]}}